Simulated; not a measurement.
{"guest": "Hf", "face": "Cu(110)", "about": "Hf in place of Cu, from the face inwards. That bears on whether it gathers at the face of a growing film of Cu, or is buried in it.", "method": "Plane-wave PAW DFT in VASP 6.6.1, with its usual datasets at 450 eV. rev-vdW-DF2 made the structures, from the proposals of the learned potential PET-MAD. RPBE, BEEF-vdW and r²SCAN+rVV10 are single points on those, with all lengths scaled to each one's own lattice. The face is an ideal one, in a small cell with no other defect, and energies are electronic unless they say otherwise. The slab is Cu54, 10.1 Å thick with its lowest 18 atoms held, in a cell of 0.55 nm² by 23.7 Å. Its k-mesh is 3×3 for structures and 7×7 for energies, which are extrapolated from a Gaussian smearing of 0.2 eV, and have a dipole correction. The slab's runs have no spin, and each state was tested for a magnet from one start in rev-vdW-DF2. Against rev-vdW-DF2's, lengths are +2.0% in RPBE, +1.6% in BEEF-vdW, -1.0% in r²SCAN+rVV10. The guest is counted from solid Hf, and the atom that it replaces from solid Cu.", "search": "One Cu atom was replaced in each of 4 of its planes. At each site, PET-MAD relaxed 32 starts up to 1.5 Å off the site, and DFT the lowest one or two that stayed within 2.4 Å of it and left the other atoms on theirs. Any structure in which whole planes of the film had slid was set aside, even if lower, since these values are for the unfaulted film. The guest may be lower between the atoms, on top of the face, or where a neighbour has filled the site, none of which is sought here, and nor is any barrier.", "known_errors": ["Our check against measurements, mostly quoted ones, had only lone atoms in pure metals, with no halogen and only two on a lattice site. It added the interstitials' zero-point energies. For the deepest H's energy against the enthalpy of solution in the bulk, in 14 cases (H), rev-vdW-DF2 was off by a mean 0.11 eV (24% of their mean size), and by 21% in the changes between them, which met our mark. The first figure is 42% in RPBE, 52% in BEEF-vdW and 23% in r²SCAN+rVV10. For the face's state against the deepest, beside the enthalpy of segregation, in 15 cases (C, S, Si and H), rev-vdW-DF2 was off by a mean 0.29 eV (23% of their mean size), and by 56% in the changes between them, which missed our mark. The first figure is 25% in RPBE, 25% in BEEF-vdW and 30% in r²SCAN+rVV10. Those on a lattice site were off by 0.70 eV (50%) and 0.75 eV (79%), against measurements that we had marked beforehand as weak.", "In random samples, the differences between a case's states and tops moved by a mean 0.01 eV (1% of their mean size) and at most 0.10 eV, in 174 cases, with two more k-points each way in rev-vdW-DF2. Lone atoms' formation energies then moved by a mean 0.01 eV (1% of their mean size) and at most 0.14 eV, in 171 cases. The Bader charges' grid wasn't tested.", "Our DFT code, a second code with its own datasets, differed on the energies between states and tops by a mean 0.02 eV (1% of their mean size) and at most 0.14 eV, in 122 cases, and in r²SCAN+rVV10 by a mean 0.02 eV (1% of their mean size) and at most 0.15 eV, in 122 cases. It didn't repeat the formation energies.", "On lattice sites, a larger slab moved those differences in rev-vdW-DF2 by a mean 0.11 eV (13% of their mean size) and at most 0.53 eV, in 18 cases, and the formation energies by a mean 0.09 eV (5% of their mean size) and at most 0.59 eV, in 20 cases.", "Between the atoms, a larger slab moved those differences in rev-vdW-DF2 by a mean 0.08 eV (4% of their mean size) and at most 0.37 eV, in 9 cases, and the formation energies by a mean 0.05 eV (4% of their mean size) and at most 0.20 eV, in 9 cases.", "With three times the starts, on the same potential, 1 of 119 states and 1 of 15 tops were new or over 0.05 eV lower."], "sites": [{"site_under_the_outermost_atoms_Å": 0.0, "the_guest_lies": "in the site", "formation_energy_eV": {"rev-vdW-DF2": 0.48, "RPBE": 0.64, "BEEF-vdW": 0.78, "r²SCAN+rVV10": 0.45, "range": "0.33 eV, 56% of their mean size", "signs": "agree"}, "energy_over_that_at_3.7_Å_eV": {"rev-vdW-DF2": 0.18, "RPBE": 0.32, "BEEF-vdW": 0.43, "r²SCAN+rVV10": -0.01, "range": "0.44 eV, 187% of their mean size", "signs": "too near zero to tell"}, "in_rev-vdW-DF2": {"move_off_the_site_Å": 0.26, "height_over_the_clean_face's_outermost_atoms_Å": 0.26, "nearest_neighbours_Å": {"Cu": [2.62, 2.62, 2.63, 2.63, 2.64, 2.64, 2.68]}, "bader_charge_e": 1.2, "largest_move_of_a_film_atom_Å": 0.05, "it_and_its_neighbours_Å": "Hf 0.00 0.00 0.26; Cu -0.87 2.45 0.00; Cu 0.87 -2.46 0.00; Cu 1.28 1.82 -1.14; Cu -1.28 -1.82 -1.14; Cu 2.14 -0.62 -1.14; Cu -2.15 0.62 -1.14; Cu 0.00 0.00 -2.42"}}, {"site_under_the_outermost_atoms_Å": 1.2, "the_guest_lies": "in the site", "formation_energy_eV": {"rev-vdW-DF2": 0.03, "RPBE": 0.11, "BEEF-vdW": 0.19, "r²SCAN+rVV10": 0.13, "range": "0.16 eV, 139% of their mean size", "signs": "too near zero to tell"}, "energy_over_that_at_3.7_Å_eV": {"rev-vdW-DF2": -0.27, "RPBE": -0.21, "BEEF-vdW": -0.17, "r²SCAN+rVV10": -0.33, "range": "0.16 eV, 65% of their mean size", "signs": "agree"}, "in_rev-vdW-DF2": {"move_off_the_site_Å": 0.23, "height_over_the_clean_face's_outermost_atoms_Å": -0.93, "nearest_neighbours_Å": {"Cu": [2.59, 2.59, 2.63, 2.63, 2.63, 2.63, 2.71, 2.71, 2.71, 2.71, 2.79]}, "bader_charge_e": 1.36, "largest_move_of_a_film_atom_Å": 0.26, "it_and_its_neighbours_Å": "Hf 0.00 0.00 -0.93; Cu 0.87 -2.44 -1.01; Cu -0.87 2.44 -1.01; Cu 1.44 1.91 0.17; Cu -1.44 -1.91 0.17; Cu 2.32 -0.58 0.16; Cu -2.33 0.58 0.16; Cu 1.26 1.83 -2.48; Cu -1.26 -1.83 -2.48; Cu -2.15 0.62 -2.46; Cu 2.15 -0.62 -2.46; Cu 0.00 0.00 -3.72"}}, {"site_under_the_outermost_atoms_Å": 2.5, "the_guest_lies": "in the site", "formation_energy_eV": {"rev-vdW-DF2": 0.0, "RPBE": 0.0, "BEEF-vdW": 0.06, "r²SCAN+rVV10": 0.14, "range": "0.14 eV, of values near zero", "signs": "too near zero to tell"}, "energy_over_that_at_3.7_Å_eV": {"rev-vdW-DF2": -0.29, "RPBE": -0.32, "BEEF-vdW": -0.29, "r²SCAN+rVV10": -0.33, "range": "0.04 eV, 13% of their mean size", "signs": "agree"}, "in_rev-vdW-DF2": {"move_off_the_site_Å": 0.12, "height_over_the_clean_face's_outermost_atoms_Å": -2.35, "nearest_neighbours_Å": {"Cu": [2.55, 2.6, 2.6, 2.63, 2.63, 2.64, 2.64, 2.66, 2.66, 2.66, 2.66, 2.69]}, "bader_charge_e": 1.37, "largest_move_of_a_film_atom_Å": 0.2, "it_and_its_neighbours_Å": "Hf 0.00 0.00 -2.35; Cu 0.00 0.00 0.20; Cu 0.88 -2.45 -2.45; Cu -0.88 2.45 -2.45; Cu -1.33 -1.86 -1.04; Cu 1.32 1.86 -1.04; Cu 2.21 -0.60 -1.02; Cu -2.21 0.60 -1.03; Cu 1.31 1.85 -3.74; Cu 2.19 -0.61 -3.74; Cu -1.31 -1.85 -3.74; Cu -2.19 0.61 -3.74; Cu 0.00 0.00 -5.04"}}, {"site_under_the_outermost_atoms_Å": 3.7, "the_guest_lies": "in the site", "formation_energy_eV": {"rev-vdW-DF2": 0.3, "RPBE": 0.32, "BEEF-vdW": 0.36, "r²SCAN+rVV10": 0.46, "range": "0.16 eV, 44% of their mean size", "signs": "agree"}, "in_rev-vdW-DF2": {"move_off_the_site_Å": 0.1, "height_over_the_clean_face's_outermost_atoms_Å": -3.64, "nearest_neighbours_Å": {"Cu": [2.6, 2.6, 2.65, 2.65, 2.65, 2.65, 2.65, 2.65, 2.65, 2.66, 2.67, 2.68]}, "bader_charge_e": 1.37, "largest_move_of_a_film_atom_Å": 0.2, "it_and_its_neighbours_Å": "Hf 0.00 0.00 -3.64; Cu 0.87 -2.45 -3.68; Cu -0.87 2.45 -3.68; Cu 2.22 -0.61 -2.34; Cu -2.22 0.61 -2.34; Cu 1.33 1.87 -2.33; Cu -1.33 -1.87 -2.33; Cu -1.30 -1.86 -5.01; Cu 1.30 1.86 -5.01; Cu 2.19 -0.62 -5.01; Cu -2.19 0.62 -5.01; Cu 0.00 0.00 -6.32; Cu 0.00 0.00 -0.96"}}], "run_times": ["rev-vdW-DF2 single points on a crystal at several volumes in VASP, 2 runs (1 to 2 atoms): 280 to 406 s each on 16 vCPUs (AMD EPYC, Intel Xeon).", "RPBE single points on a crystal at several volumes in VASP, 2 runs (1 to 2 atoms): 24 to 37 s each on 16 vCPUs (AMD EPYC).", "BEEF-vdW single points on a crystal at several volumes in VASP, 2 runs (1 to 2 atoms): 333 to 448 s each on 16 vCPUs (AMD EPYC).", "r²SCAN+rVV10 single points on a crystal at several volumes in VASP, 2 runs (1 to 2 atoms): 81 to 334 s each on 16 vCPUs (AMD EPYC, Intel Xeon).", "a search with the learned potential PET-MAD, 5 runs (54 atoms): 41 to 85 s each on 16 vCPUs (AMD EPYC, Intel Xeon).", "rev-vdW-DF2 relaxation of a slab in VASP, with the learned potential PET-MAD choosing the steps, 6 runs (54 atoms): 456 to 1,288 s each on 16 vCPUs (AMD EPYC, Intel Xeon).", "rev-vdW-DF2 single point on a slab in VASP, with Bader's charges by critic2, 5 runs (54 atoms): 987 to 2,104 s each on 16 vCPUs (AMD EPYC).", "RPBE, BEEF-vdW and r²SCAN+rVV10 single points on a slab in VASP, 5 runs (54 atoms): 4,521 to 9,258 s each on 16 vCPUs (AMD EPYC).", "rev-vdW-DF2 test for spin in VASP, 5 runs (54 atoms): 1,312 to 4,439 s each on 16 vCPUs (AMD EPYC, Intel Xeon)."]}